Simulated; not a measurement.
{"formula": "Zr5Ti7O24", "space_group": "Pc", "property": "point defect", "of": {"defect": "interstitial Zr"}, "method": {"name": "HSE06 supercell at one k-point, with the atoms held where r²SCAN left them after a search in PBEsol, and corrected for its size", "program": "VASP 6.6.1, with our DFT code for the band gap and the permittivities, and pydefect 0.10.1 for the correction", "known_error": "This sort of defect wasn't checked systematically, but donors' levels deeper than 0.1 eV were 0.3 eV from measured ones on average, and anion vacancies' 0.5 eV."}, "notes": ["Charges from +5 to +2 were calculated, in a supercell of 144 atoms whose images lie 10.7 Å apart. There, at one mean-value k-point, away from Γ, VASP relaxed nine defect structures with PBEsol, and then, with r²SCAN, the best at each charge that the defect held. A relaxation stops, often at its first step in the second functional, once it is predicted to gain under 4 meV more in the first or 8 meV in the second, and that gain is counted. One that runs out of steps may have up to 50 meV left. The size correction (after Kumagai and Oba) uses a static permittivity of 22 to 65 by axis.", "VASP then ran HSE06 on four of the defect's structures and on the perfect cell, with the atoms held. Those are the states that were stable in r²SCAN or might become so, with any other spin that lay lowest in PBEsol but that neither of the two could hold, and the hybrid hasn't tested any other charge. The valence-band top is the perfect cell's highest level, moved by r²SCAN's step from its k-point to the true top, and the gap of 4.8 eV is HSE06's by our DFT code.", "Where Zr has a partly filled d or f shell, its levels are less sure, since its structures and spins come from semilocal functionals, and a hybrid too can misplace such a shell.", "Each charge's spin was chosen at a k-point that splits degenerate levels, and in PBEsol unless another came close there, so a higher one may be the true one. Only its likeliest places were calculated, so a lower one may have been missed. Only the nearest neighbours are listed, so longer bonds may be left out.", "In such a compound of Ti, HSE06's gap may be too wide as well as too narrow, and the levels' depths err with it.", "The remaining notes are on the crystal's structure and ground state.", "In a wide-gap oxide of Ti, V, Nb, Ta, Mo or W, the gap in r²SCAN is typically 0 to 15% below the measured edge of absorption, by our tests."], "caution": "Some of these results are doubtful; see the notes after them.", "values": {"host_band_gap_eV": 4.84, "stable_charges": null, "transition_levels": [{"charges": "+4/+3", "above_valence_band_eV": 3.56, "below_conduction_band_eV": 1.28}, {"charges": "+3/+2", "above_valence_band_eV": 4.46, "below_conduction_band_eV": 0.38}, {"charges": "+2/+1", "above_valence_band_eV": null, "below_conduction_band_eV": null}, {"charges": "+1/0", "above_valence_band_eV": null, "below_conduction_band_eV": null}]}, "structure": {"cell": {"a": 5.352, "b": 14.392, "c": 11.375, "beta": 118.16}, "sites": [["Zr", "2a", 0, 0.0793, 0], ["Zr", "2a", -0.0001, 0.2516, 0.466], ["Zr", "2a", 0.2874, 0.2568, 0.2207], ["Zr", "2a", 0.4994, 0.2549, 0.9707], ["Zr", "2a", 0.7786, 0.251, 0.7159], ["Ti", "2a", 0.2982, 0.4179, 0.6835], ["Ti", "2a", 0.3534, 0.0835, 0.7489], ["Ti", "2a", 0.4155, 0.4204, 0.4347], ["Ti", "2a", 0.4724, 0.0847, 0.4928], ["Ti", "2a", 0.8022, 0.4223, 0.1843], ["Ti", "2a", 0.8403, 0.0845, 0.2418], ["Ti", "2a", 0.9175, 0.419, 0.9337], ["O", "2a", 0.0141, 0.3302, 0.6259], ["O", "2a", 0.0565, 0.34, 0.328], ["O", "2a", 0.072, 0.0065, 0.1698], ["O", "2a", 0.0834, 0.3317, 0.8738], ["O", "2a", 0.0777, 0.0225, 0.4038], ["O", "2a", 0.1894, 0.4887, 0.5177], ["O", "2a", 0.1939, 0.1678, 0.8156], ["O", "2a", 0.198, 0.4902, 0.2686], ["O", "2a", 0.2263, 0.1692, 0.3536], ["O", "2a", 0.2847, 0.1814, 0.065], ["O", "2a", 0.3235, 0.1621, 0.6029], ["O", "2a", 0.4477, 0.3372, 0.5779], ["O", "2a", 0.5115, 0.3382, 0.1253], ["O", "2a", 0.5539, 0.3383, 0.8287], ["O", "2a", 0.5504, 0.0024, 0.6509], ["O", "2a", 0.5774, 0.0079, 0.909], ["O", "2a", 0.5922, 0.3347, 0.3775], ["O", "2a", 0.6928, 0.4904, 0.0182], ["O", "2a", 0.6956, 0.4869, 0.7674], ["O", "2a", 0.6945, 0.1738, 0.3105], ["O", "2a", 0.7139, 0.1636, 0.8478], ["O", "2a", 0.7669, 0.1699, 0.5606], ["O", "2a", 0.8276, 0.1657, 0.1039], ["O", "2a", 0.9457, 0.339, 0.0776]], "relaxed_in": "r²SCAN", "starting_structure": "a calculated one from the Materials Project"}, "ground_state": {"method": "r²SCAN", "program": "our DFT code", "energy_above_hull_meV_per_atom": 13, "magnetic_order": "none"}, "notes_on_the_results": {"notes": ["As the Fermi level rises through the gap, the defect's charge seems to go from +4 to +3, then +2, then +1, then 0. (+4/+3) lies 3.56 eV above the valence-band top and 1.28 eV below the conduction-band bottom. (+3/+2) lies 4.46 eV above the valence-band top and 0.38 eV below the conduction-band bottom. (+2/+1) isn't settled: at a charge of +1, its electron might trap itself in so polar a crystal, and no distortion that would trap it was calculated. (+1/0) isn't settled: at a charge of +1, its electron might trap itself in so polar a crystal, and no distortion that would trap it was calculated. It isn't known whether the defect can turn negative.", "Counting from the valence-band top, the study from r²SCAN's energies, in the same gap, has (+4/+3) at 3.64 eV; (+3/+2) at 4.03 eV; (+2/+1) not settled; (+1/0) not settled. Not all of that study's levels are settled.", "At a charge of +4, it has 6 O at 1.97 to 2.16 Å, and one Ti atom has moved 0.8 Å away from it. At a charge of +3, with one unpaired electron and 79% of the atoms' spin on one Ti, it has 6 O at 1.98 to 2.21 Å, and one Ti atom has moved 0.7 Å away from it. At a charge of +2, it has 6 O at 2.02 to 2.21 Å.", "At a charge of +5, HSE06 leaves a force of 1.2 eV/Å, net of any in the perfect cell, on an atom of a localised state that misses being stable by 0.01 eV, so that state might gain up to some tenths of an eV by relaxing."]}, "run_times": {"this_property": ["Our DFT code, r²SCAN single point (72 atoms, 20 k-points): 83 s on 4 vCPUs (Intel Xeon 6975P-C).", "Our DFT code, HSE06 single point with band energies (72 atoms, 8 k-points, bands at 3 k-points): 11 min on 32 vCPUs (Intel Xeon).", "Our DFT code, r²SCAN single point with band energies (72 atoms, 24 k-points, bands at 4 k-points): 99 s on 4 vCPUs (AMD EPYC 9R45).", "Our DFT code, r²SCAN DFPT Γ-point phonons, permittivity and Born charges with their ground state (72 atoms, 20 k-points, further k-points of its own for the field's response): 17 min on 16 vCPUs (AMD EPYC).", "pydefect, finite-size charge corrections, 17 runs: 2 to 4 s each on 4 vCPUs, summing to 50 s.", "Its runs, timed or not, include those on the perfect crystal, and the semilocal search for the defect's structures."]}}